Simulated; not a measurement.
{"formula": "NiRu2Pt", "space_group": "Pmm2", "property": "Mössbauer parameters", "of": {"nucleus": "99Ru"}, "method": {"name": "r²SCAN", "program": "dft", "known_error": "In our tests its isomer shifts missed 11 measured ones by 0.06 mm/s on average, of a range of 1.9."}, "notes": ["The parameters are for atoms at rest. Velocities are for the γ ray of 89.4 keV. The coupling is eQVzz, for the excited level's tabulated quadrupole moment Q of +231 mb (Stone, IAEA, INDC(NDS)-0833, 2021). A site's number counts its element's sites in the structure's order.", "The hyperfine field rests on the calculated magnetic order, leaves out its orbital and dipolar parts, which can be as large, and isn't given as a value. In our tests on two oxides, with parallel spins, it was 0.9 and 2.9 times the measured one.", "The isomer shift is against Ru metal, from the density at the nucleus by a straight line that is fitted to the measured shifts of 11 sites. Four of those are complex ions, which we calculated in salts of our own choice. We haven't compared this nucleus's calculated couplings with measured ones.", "Spin–orbit coupling is left out, which can move the gradients at and beside Pt. In our tests it moved some heavy elements' by next to nothing, and Bi's in Bi₂Se₃ by over half.", "The gradients are those of the magnetic state, whose order, uneven filling of the orbitals or slight distortion can give a site a gradient or an asymmetry that the structure's symmetry forbids."], "caution": "The crystal's structure or ground state is in some doubt; see the notes after the results.", "structure": {"cell": {"a": 2.684, "b": 3.706, "c": 5.338}, "sites": [["Ni", "1a", 0, 0, 0], ["Ru", "1a", 0, 0, 0.4764], ["Ru", "1d", 0.5, 0.5, 0.2471], ["Pt", "1d", 0.5, 0.5, 0.756]], "relaxed_in": "r²SCAN", "starting_structure": "a calculated one from the Alexandria database"}, "values": {"sites": {"Ru1": {"isomer_shift_mm_per_s": -0.06, "quadrupole_coupling_mm_per_s": 0.04, "Vzz_1e21_V_per_m2": 0.53, "asymmetry": 0.41, "Vzz_axis": "along b", "contact_hyperfine_field_T": null}, "Ru2": {"isomer_shift_mm_per_s": -0.01, "quadrupole_coupling_mm_per_s": -0.12, "Vzz_1e21_V_per_m2": -1.52, "asymmetry": 0.1, "Vzz_axis": "along a (towards a neighbouring Ru)", "contact_hyperfine_field_T": null}}, "mean_isomer_shift_mm_per_s": -0.04}, "ground_state": {"method": "r²SCAN", "program": "dft", "energy_above_hull_meV_per_atom": 90, "magnetic_order": "antiferromagnetic", "kind_of_order_is_decided_in_this_method": false}, "notes_on_the_results": {"notes": ["At Ru1 the calculation gives a contact hyperfine field of size 0.5 T.", "At Ru2 the calculation gives a contact hyperfine field of size 2.3 T.", "By Löwdin's projections, Ru1's d orbitals hold 7.21 electrons, and dxy + dx²−y² − (dxz + dyz)/2 − dz² is +0.05, with z along the axis of Vzz; Ru2's d orbitals hold 7.22 electrons, and dxy + dx²−y² − (dxz + dyz)/2 − dz² is −0.03, with z along the axis of Vzz. These counts move charge from anions to cations, so they compare only between sites with like neighbours, and to about 0.03 electron. A positive imbalance makes Vzz more positive, but uneven p orbitals, which aren't counted, often outweigh it.", "The remaining notes are on the crystal's structure and ground state.", "The magnetic order is undecided, since the lowest states are too close to rank with confidence. DFT often gives a metal weak moments that the real one lacks, so this one's may not be real."]}, "run_times": {"this_property": ["r²SCAN single point with electric field gradients, 2 runs (8 atoms, spin-polarised): 2.0 min (1,768 k-points) and 3.6 min (3,744 k-points) on 16 vCPUs (Intel Xeon).", "r²SCAN single point (8 atoms, 2,000 k-points, spin-polarised): 2.2 min on 16 vCPUs (Intel Xeon).", "Together these used 2.1 vCPU-hours."]}}